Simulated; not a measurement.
{"formula": "Bi2Ge3O9", "space_group": "P6_3/m", "property": "point defect", "of": {"defect": "Sn on Bi's site"}, "method": {"name": "r²SCAN supercell at one k-point, searched from several starting structures in PBEsol, corrected for its size, and set against HSE06's band edges", "program": "VASP 6.6.1, with our DFT code for the band edges and the permittivity, and pydefect 0.10.1 for the correction", "known_error": "Twenty donors' levels were 0.15 eV from measured ones on average, but the seven deeper than 0.1 eV were 0.4 off and the worst 1.4; formation energies were 0.5 eV off for Schottky and Frenkel pairs, nearly all in halides, and a like calculation of neutral oxygen vacancies was 0.8 eV off."}, "notes": ["Charges from +1 to −1 were calculated, in a supercell of 84 atoms whose images lie 9.9 Å apart. There, at one mean-value k-point, away from Γ, VASP relaxed seven defect structures with PBEsol, and then, with r²SCAN, the best at each charge that the defect held. A relaxation stops, often at its first step in the second functional, once it is predicted to gain under 4 meV more in the first or 8 meV in the second, and that gain is counted. One that runs out of steps may have up to 50 meV left. The size correction (after Kumagai and Oba) uses a static permittivity of 8.5 to 11.9 by axis.", "Only the nearest neighbours are listed, so longer bonds may be left out. In such a compound of Bi, HSE06's gap may be too wide as well as too narrow, and the levels' depths err with it. The edges' error also passes into the formation energies of charged states, and of those with a shallow or localised carrier.", "The remaining notes are on the crystal's structure and ground state.", "With spin–orbit coupling a gap in r²SCAN is usually too narrow, so it needn't be nearer the real one than the gap without."], "values": {"host_band_gap_eV": 4.53, "stable_charges": [1, 0, -1], "transition_levels": [{"charges": "+1/0", "above_valence_band_eV": 1.89, "below_conduction_band_eV": 2.64}, {"charges": "0/-1", "above_valence_band_eV": 2.24, "below_conduction_band_eV": 2.29}], "formation_energy_with_fermi_level_at_valence_band_top_eV": {"+1": -0.14, "0": 1.75, "-1": 3.99}, "formation_energy_with_fermi_level_in_mid_gap_eV": 1.72, "growth_for_these_energies": {"favours_the_defect": "most", "chemical_potentials_from_elements_at_0_K_eV": {"Sn": -0.92, "Bi": 0.0}, "in_equilibrium_with": ["the phases into which the crystal would decompose, in its place", "elemental Bi", "solid GeO₂ from the Materials Project", "solid SnO₂ from the Materials Project"]}, "unpaired_electrons": {"+1": 0, "0": 1, "-1": 0}, "capture_of_a_carrier": {"charge_before": 0, "captures": "electron", "zero_phonon_line_eV": 2.29, "relaxation_energy_eV": 0.97, "mean_phonon_energy_meV": 53, "huang_rhys_factor": 18.3, "classical_barrier_to_nonradiative_capture_eV": 0.45, "emission_peak_if_radiative_eV": 1.32, "emission_width_at_300_K_eV": 0.61}}, "structure": {"cell": {"a": 7.001, "c": 9.904}, "sites": [["Bi", "4f", "1/3", "2/3", 0.0265], ["Ge", "6h", 0.2915, 0.0745, 0.25], ["O", "6h", 0.0662, 0.7999, 0.25], ["O", "12i", 0.0787, 0.6507, 0.603]], "relaxed_in": "r²SCAN", "starting_structure": "a measured one from the Crystallography Open Database"}, "ground_state": {"method": "r²SCAN", "program": "our DFT code", "energy_above_hull_meV_per_atom": 21, "magnetic_order": "none"}, "notes_on_the_results": {"notes": ["Aligned by the mean electrostatic potential, HSE06's valence-band top lies 0.55 eV below r²SCAN's, and its conduction-band bottom 0.29 eV above r²SCAN's, whose gap is 3.69 eV with the supercell's settings. These values leave out spin–orbit coupling, which narrows the ground state's gap by 0.15 eV. Unless it is said below, a deep level stays put while those edges move, so its depth changes by that edge's shift.", "At a charge of −1, it has 3 O at 2.18 Å, where Bi had 3 O at 2.15 Å. At a charge of 0, with one unpaired electron and 50% of the atoms' spin on one Sn, it has 3 O at 2.06 Å, where Bi had 3 O at 2.15 Å. At a charge of +1, it has 6 O at 2.02 to 2.28 Å, where Bi had 3 O at 2.15 Å.", "These energies put the crystal 21 meV per atom above its competing phases of other formulas, which is within the functional's error, so it is taken as level with them, which narrows the chemical potentials' range or fixes them.", "At a charge of 0 the defect can capture an electron from the conduction-band bottom, which frees 2.29 eV. The atoms then move, by 4.1 amu^½ Å in mass-weighted distance, and give 0.97 eV to phonons, so the emission peaks at 1.32 eV. Of that relaxation, 0.29 eV is the correction for the cell's size, mostly for the ions' polarisation beyond it. The motion and its forces are only those within the cell. By the forces that set off that motion, the phonons' mean energy is 53 meV, and so the Huang–Rhys factor is 18. That makes the band 0.53 eV wide at half its height in the cold, and 0.61 eV at 300 K. The two states' parabolas cross 0.45 eV up, which is the classical barrier to capture without light. Any error in HSE06's gap passes into these energies. Stiff modes rule the phonons' mean energy, so the Huang–Rhys factor is a lower bound. In our tests in GaN, this method's emission peaks were 0.15 to 0.9 eV too low.", "O₂ is taken as no richer than at 1000 K and 1 bar, and all else is at 0 K. With the Fermi level less than 0.14 eV above the valence-band top, or less than 0.54 eV below the conduction-band bottom, its energy is below zero, so it would form until it had pushed the Fermi level back.", "The remaining notes are on the crystal's structure and ground state.", "Without spin–orbit coupling, a wide gap in r²SCAN of an oxide of Bi is typically within about 10% of the measured edge of absorption."]}, "run_times": {"this_property": ["Our DFT code, r²SCAN single point, 2 runs (28 atoms): 14 s (48 k-points) and 19 s (108 k-points) on 4 vCPUs.", "Our DFT code, HSE06 single point (28 atoms, 18 k-points): 51 s on 16 vCPUs (AMD EPYC).", "Our DFT code, r²SCAN single point with band energies (28 atoms, 48 k-points, bands at 4 k-points): 9 s on 4 vCPUs (Intel Xeon 6975P-C).", "Our DFT code, r²SCAN DFPT Γ-point phonons, permittivity and Born charges with their ground state (28 atoms, 48 k-points, 48-point k-mesh for the density and further k-points of its own for the field's response): 2.8 min on 4 vCPUs (AMD EPYC 9R05).", "pydefect, finite-size charge corrections, 8 runs: 2 to 3 s each on 4 vCPUs, summing to 22 s.", "Its runs, timed or not, include those on the perfect crystal, and any on an element, but not those behind its hull of competing phases."]}}